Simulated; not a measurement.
{"formula": "BiGa2AlO6", "space_group": "C2/c", "property": "phonon spectrum", "method": {"name": "harmonic phonons by finite displacements in r²SCAN", "program": "Our DFT code for the forces and phonopy 4.13 for the interpolation, with our own scripts for the force constants and sums", "known_error": "In our tests of r²SCAN, 11 of 136 crystals with a measured structure had an imaginary mode, and in 7 crystals whose lowest mode was at 20i to 73i cm⁻¹, VASP's lay within 9 cm⁻¹ of it."}, "notes": ["The force constants are from frozen waves at 6 distinct wavevectors, on a superlattice that is at least 12 Å across.", "The LO–TO splitting is from Born charges and ε∞ found by perturbation theory in our DFT code with r²SCAN.", "The optical frequencies at Γ are without the shift of the longitudinal modes.", "The zone's boundary is listed only where a wave doubles the cell.", "The dispersion's lines are in the reciprocal axes of the conventional cell, and run from Γ up to the wave that doubles the primitive cell. A point with * is interpolated, which is least sure for the lowest branches, and can make a real mode imaginary. At ζ = 0 the longitudinal modes have their shift for that direction.", "A negative frequency is an imaginary one.", "Wavevectors q are in the reciprocal axes of the conventional cell.", "The vibrations are calculated without spin–orbit coupling, which can shift them with such heavy atoms.", "The remaining notes are on the crystal's structure and ground state.", "With spin–orbit coupling a gap in r²SCAN is usually too narrow, so it needn't be nearer the real one than the gap without."], "caution": "Some of these results are doubtful; see the notes after them.", "values": {"has_imaginary_modes": true, "most_imaginary_frequency_cm-1": -22, "most_imaginary_at": "Γ", "highest_frequency_cm-1": 937, "optical_frequencies_at_gamma_cm-1": [-22, 49, 68, 68, 75, 88, 100, 103, 106, 141, 149, 156, 168, 173, 181, 197, 209, 218, 222, 223, 227, 241, 248, 255, 276, 284, 292, 304, 328, 338, 354, 377, 414, 418, 421, 448, 463, 472, 472, 479, 490, 508, 532, 538, 594, 636, 637, 650, 655, 809, 829, 833, 843, 878, 881, 892, 907], "highest_longitudinal_frequency_at_gamma_cm-1": 937, "frequencies_at_zone_boundary_cm-1": {"q = (1, 0, 0)": [16, 36, 37, 60, 68, 70, 79, 96, 113, 116, 127, 140, 143, 160, 167, 170, 170, 175, 198, 206, 209, 220, 228, 235, 254, 271, 274, 278, 279, 299, 300, 319, 344, 363, 390, 401, 441, 445, 451, 452, 461, 469, 471, 510, 517, 534, 550, 573, 640, 654, 667, 669, 803, 829, 853, 858, 874, 899, 900, 902], "q = (1, 0, 1/2)": [43, 43, 52, 52, 79, 79, 84, 84, 111, 111, 128, 128, 154, 154, 178, 178, 190, 190, 201, 201, 222, 222, 233, 233, 245, 245, 279, 279, 282, 282, 300, 300, 350, 350, 397, 397, 420, 420, 448, 448, 459, 459, 495, 495, 513, 513, 620, 620, 644, 644, 652, 652, 820, 820, 852, 852, 878, 878, 902, 902], "q = (1/2, 1/2, 0)": [44, 47, 51, 56, 67, 67, 78, 93, 96, 96, 108, 127, 134, 147, 166, 168, 175, 185, 196, 204, 222, 222, 233, 236, 251, 256, 260, 275, 288, 297, 310, 316, 331, 364, 402, 406, 430, 431, 455, 463, 470, 474, 482, 494, 500, 539, 550, 585, 640, 647, 656, 677, 815, 822, 844, 859, 884, 886, 900, 908], "q = (1/2, 1/2, 1/2)": [47, 49, 61, 62, 73, 75, 100, 100, 117, 124, 132, 140, 147, 149, 156, 173, 184, 190, 194, 205, 214, 217, 220, 235, 247, 260, 277, 287, 292, 296, 300, 332, 338, 347, 395, 404, 416, 420, 444, 447, 458, 466, 488, 493, 506, 525, 602, 613, 644, 650, 657, 679, 805, 830, 833, 851, 875, 886, 897, 921], "q = (0, 0, 1/2)": [52, 52, 67, 67, 84, 84, 104, 104, 120, 120, 139, 139, 155, 155, 171, 171, 175, 175, 194, 194, 209, 209, 233, 233, 256, 256, 282, 282, 313, 313, 319, 319, 333, 333, 405, 405, 417, 417, 444, 444, 462, 462, 492, 492, 512, 512, 602, 602, 655, 655, 672, 672, 814, 814, 841, 841, 883, 883, 911, 911]}, "dispersion_cm-1": {"(ζ, 0, 0)": {"ζ = 0": [-22, 0, 0, 0, 49, 68, 74, 75, 88, 100, 103, 119, 143, 149, 156, 168, 173, 181, 197, 209, 219, 222, 227, 239, 241, 248, 255, 276, 292, 294, 304, 328, 338, 354, 388, 418, 421, 448, 458, 463, 472, 473, 479, 505, 508, 538, 545, 594, 636, 637, 655, 661, 809, 829, 843, 878, 881, 892, 899, 910], "ζ = 1/2*": [24, 39, 39, 59, 66, 78, 79, 90, 104, 104, 112, 118, 128, 141, 155, 171, 175, 191, 198, 202, 215, 217, 226, 241, 246, 260, 273, 283, 283, 292, 296, 323, 337, 356, 395, 405, 426, 453, 455, 459, 469, 471, 486, 497, 511, 535, 548, 584, 637, 652, 654, 667, 815, 822, 840, 877, 882, 890, 897, 908], "ζ = 1": [16, 36, 37, 60, 68, 70, 79, 96, 113, 116, 127, 140, 143, 160, 167, 170, 170, 175, 198, 206, 209, 220, 228, 235, 254, 271, 274, 278, 279, 299, 300, 319, 344, 363, 390, 401, 441, 445, 451, 452, 461, 469, 471, 510, 517, 534, 550, 573, 640, 654, 667, 669, 803, 829, 853, 858, 874, 899, 900, 902]}, "(0, ζ, 0)": {"ζ = 0": [-22, 0, 0, 0, 49, 68, 75, 88, 100, 103, 106, 120, 141, 149, 156, 168, 179, 181, 199, 209, 218, 222, 223, 227, 248, 254, 275, 276, 284, 292, 322, 328, 338, 377, 392, 414, 418, 421, 448, 466, 472, 473, 479, 490, 518, 532, 538, 594, 636, 650, 655, 701, 809, 833, 835, 843, 878, 892, 904, 907], "ζ = 1/2*": [21, 39, 49, 56, 67, 79, 84, 92, 94, 104, 120, 127, 136, 148, 160, 168, 181, 184, 195, 206, 207, 226, 228, 239, 249, 261, 266, 273, 287, 296, 319, 324, 332, 376, 381, 408, 428, 431, 449, 466, 466, 468, 482, 495, 511, 537, 544, 587, 638, 651, 653, 691, 807, 831, 843, 851, 877, 894, 901, 906], "ζ = 1": [16, 36, 37, 60, 68, 70, 79, 96, 113, 116, 127, 140, 143, 160, 167, 170, 170, 175, 198, 206, 209, 220, 228, 235, 254, 271, 274, 278, 279, 299, 300, 319, 344, 363, 390, 401, 441, 445, 451, 452, 461, 469, 471, 510, 517, 534, 550, 573, 640, 654, 667, 669, 803, 829, 853, 858, 874, 899, 900, 902]}, "(0, 0, ζ)": {"ζ = 0": [-22, 0, 0, 0, 49, 68, 75, 88, 90, 100, 103, 109, 146, 149, 156, 168, 173, 197, 207, 209, 220, 222, 227, 237, 241, 248, 255, 276, 292, 304, 328, 337, 338, 354, 384, 414, 418, 421, 448, 463, 472, 473, 479, 490, 508, 538, 574, 594, 636, 637, 655, 708, 809, 829, 843, 843, 878, 881, 892, 936], "ζ = 1/4*": [37, 39, 44, 60, 68, 80, 93, 102, 110, 111, 121, 126, 135, 147, 157, 170, 173, 183, 195, 216, 217, 223, 223, 236, 238, 248, 277, 285, 296, 306, 324, 334, 337, 344, 391, 415, 415, 428, 433, 458, 461, 467, 486, 493, 504, 531, 587, 602, 643, 647, 657, 697, 809, 825, 842, 842, 880, 883, 896, 929], "ζ = 1/2": [52, 52, 67, 67, 84, 84, 104, 104, 120, 120, 139, 139, 155, 155, 171, 171, 175, 175, 194, 194, 209, 209, 233, 233, 256, 256, 282, 282, 313, 313, 319, 319, 333, 333, 405, 405, 417, 417, 444, 444, 462, 462, 492, 492, 512, 512, 602, 602, 655, 655, 672, 672, 814, 814, 841, 841, 883, 883, 911, 911]}}, "density_of_states": {"bin_width_cm-1": 50, "percent_of_modes": [3, 10, 9, 9, 9, 9, 6, 3, 7, 7, 4, 2, 4, 4, 0, 0, 5, 6, 2], "percent_imaginary": "<0.1"}, "mean_frequency_cm-1": null, "zero_point_energy_meV_per_atom": null, "vibrational_entropy_J_per_K_mol_atoms": null, "isochoric_heat_capacity_J_per_K_mol_atoms": null}, "structure": {"cell": {"a": 11.132, "b": 8.834, "c": 6.272, "beta": 118.82}, "sites": [["Bi", "4e", 0, 0.2172, 0.25], ["Ga", "8f", 0.2034, 0.4414, 0.1716], ["Al", "4e", 0, 0.8258, 0.25], ["O", "8f", 0.0979, 0.2777, 0.0137], ["O", "8f", 0.112, 0.0778, 0.6749], ["O", "8f", 0.1553, 0.417, 0.4237]], "relaxed_in": "r²SCAN", "starting_structure": "a calculated one from the Alexandria database"}, "ground_state": {"method": "r²SCAN", "program": "our DFT code", "energy_above_hull_meV_per_atom": 117, "magnetic_order": "none"}, "notes_on_the_results": {"notes": ["There are imaginary modes at 1 of the 6 wavevectors that were calculated. The lowest calculated mode is 22i cm⁻¹ at Γ. It has 54% of its kinetic energy on O, 34% on Ga and 10% on Bi. O moves furthest. So the crystal would probably distort at 0 K, unless zero-point motion prevents it. Heat can make such a structure stable, which harmonic phonons can't show.", "The sums over the modes don't count as values, since they need every mode to be real. With every imaginary mode taken as a real one of the same size, the sums over the zone give a mean frequency of 374 cm⁻¹, a zero-point energy of 69.6 meV per atom, and at 298 K an entropy of 21.4 and a heat capacity of 18.6 J/(K·mol of atoms). The lowest gap in the spectrum runs from 620 to 634 cm⁻¹.", "The remaining notes are on the crystal's structure and ground state.", "Without spin–orbit coupling, a wide gap in r²SCAN of an oxide of Bi is typically within about 10% of the measured edge of absorption."]}, "run_times": {"this_property": ["Our DFT code, r²SCAN single point, 142 runs: from 5 s (20 atoms, 64 k-points) to 48 s (40 atoms, 32 k-points) on 16 vCPUs, summing to 57 min.", "Our DFT code, r²SCAN DFPT permittivity and Born charges with their ground state (20 atoms, 36 k-points, further k-points of its own for the field's response): 18 s on 16 vCPUs (Intel Xeon).", "phonopy, phonon spectrum and thermal properties from given force constants (20 atoms): 15 s on 4 vCPUs (Intel Xeon).", "phonopy, phonon density of states from given force constants (20 atoms): 4 s on 4 vCPUs (Intel Xeon).", "phonopy, phonon dispersion from given force constants (20 atoms): 2 s on 4 vCPUs (Intel Xeon).", "Together these used 15 vCPU-hours."]}}